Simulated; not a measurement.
{"formula": "NbCo2", "space_group": "Fd-3m", "property": "lattice thermal conductivity", "of": {"temperature_K": 300}, "method": {"name": "the phonons' Boltzmann equation with three-phonon, four-phonon and isotope scattering but none by electrons or spins, and wave-like tunnelling between branches, on forces from r²SCAN", "program": "The DFT code, phono3py 4.13 and FourPhonon 1.3, with our own scripts for the force constants", "known_error": "In our test on six metals, against the lattice's part in published calculations that have the electrons' scattering, three came within 15% and three were about 2 to 4 times too high, and four carbides and nitrides that we checked for their high values were 4 to 9 times too high."}, "notes": ["The conductivity is a mean over directions, for the perfect lattice as it is at 0 K, whether or not that survives to this temperature.", "The force constants were fitted to the forces in 78 randomly displaced supercells, without the long-range forces of Born charges, which need a gap.", "The forces are those of its ferromagnetic order at 0 K. Heat that the spins carry is left out, and so is their scattering of phonons.", "In r²SCAN the crystal has no gap, or one of under 0.1 eV. Heat that electrons carry, which is most of a good metal's, is left out, and so is their scattering of phonons. In our test, InAs, InSb and black phosphorus, whose calculated gaps are under 0.1 eV, came within 13% of their measured conductivities. Cu, TiC and θ-TaN came within 15% of the lattice's part in published calculations that have that scattering, but W was 4 times as high. Al was about 2 to 3.5 times as high as published even without it.", "The strongest bonds set the cubic forces' share, which says little of a loosely held atom.", "The carriers' medians are weighted by the heat that each mode carries, and that of the free path needn't be the product of the other two. These medians follow whichever modes still carry the heat, so more scattering can raise them.", "Branches are counted from the lowest at each wavevector.", "The phonons' mesh has 2,197 wavevectors, and a listed mode's share of the heat is that of all its equivalent wavevectors together. The modes nearest Γ also stand for the longer waves that the mesh misses, so their shares, and those of the lowest frequencies, depend on the mesh.", "Tunnelling between branches is in the conductivity, and is left out of the shares of the heat and of the medians. Tunnelling isn't calculated again for any figure in grains, with one isotope or without four-phonon scattering.", "The grains' walls are taken to scatter every phonon.", "The heat capacity and the diffusivity too are the vibrations' alone.", "The supercells' electrons are smeared by 0.2 eV, which weakens any anomaly that comes from the Fermi surface.", "Wavevectors q are in the reciprocal axes of the conventional cell.", "The remaining notes are on the crystal's structure and ground state.", "r²SCAN puts the magnetic metals Cr, Fe and Co too low in energy beside many of their compounds, so one that has been made can seem unstable, most of all where that element is among its competing phases.", "r²SCAN can give a metal moments that are too large, or that the real one lacks, and can choose the wrong order."], "values": {"conductivity_W_per_m_K": 18, "isotopically_pure_conductivity_W_per_m_K": 18, "conductivity_in_100_nm_grains_W_per_m_K": 13, "lattice_thermal_diffusivity_mm2_per_s": 6.0, "isochoric_heat_capacity_MJ_per_m3_K": 2.96, "heat_carriers": {"median_free_path_nm": 20, "median_speed_km_per_s": 2.2, "median_lifetime_ps": 11, "percent_of_heat_capacity_that_carries_half_the_heat": 5.7}, "frequency_below_which_heat_is_carried_cm-1": {"50%": 119, "90%": 218}, "percent_of_heat_by_frequency_cm-1": {"0 to 25": 6, "25 to 50": 13, "50 to 75": 14, "75 to 100": 12, "100 to 125": 7, "125 to 150": 8, "150 to 175": 9, "175 to 200": 11, "200 to 225": 12, "225 to 250": 5, "over 250": 3}, "percent_of_heat_by_branch": {"1": 17, "2": 14, "3": 20, "4": 2, "5": 4, "6": 5, "7 to 18": 38}, "modes_that_carry_the_most_heat": [{"branch": 3, "at": "q = (1/13, 1/13, 1/13)", "equivalent_wavevectors": 8, "frequency_cm-1": 39, "speed_km_per_s": 5.9, "lifetime_ps": 51, "percent_of_heat": 3.5}, {"branch": 3, "at": "q = (3/13, 1/13, 1/13)", "equivalent_wavevectors": 24, "frequency_cm-1": 70, "speed_km_per_s": 5.3, "lifetime_ps": 23, "percent_of_heat": 2.7}, {"branch": 2, "at": "q = (1/13, 1/13, 1/13)", "equivalent_wavevectors": 8, "frequency_cm-1": 18, "speed_km_per_s": 2.7, "lifetime_ps": 170, "percent_of_heat": 2.5}, {"branch": 1, "at": "q = (1/13, 1/13, 1/13)", "equivalent_wavevectors": 8, "frequency_cm-1": 18, "speed_km_per_s": 2.7, "lifetime_ps": 170, "percent_of_heat": 2.5}, {"branch": 3, "at": "q = (2/13, 0, 0)", "equivalent_wavevectors": 6, "frequency_cm-1": 41, "speed_km_per_s": 5.3, "lifetime_ps": 58, "percent_of_heat": 2.3}, {"branch": 3, "at": "q = (2/13, 2/13, 0)", "equivalent_wavevectors": 12, "frequency_cm-1": 61, "speed_km_per_s": 5.5, "lifetime_ps": 30, "percent_of_heat": 2.0}, {"branch": 3, "at": "q = (3/13, 3/13, 1/13)", "equivalent_wavevectors": 24, "frequency_cm-1": 92, "speed_km_per_s": 4.9, "lifetime_ps": 14, "percent_of_heat": 1.3}, {"branch": 1, "at": "q = (3/13, 1/13, 1/13)", "equivalent_wavevectors": 24, "frequency_cm-1": 36, "speed_km_per_s": 3.1, "lifetime_ps": 32, "percent_of_heat": 1.2}], "heat_capacity_weighted_anharmonic_linewidth_percent_of_frequency": 0.46, "cubic_forces_at_classical_thermal_displacements_percent_of_harmonic": 11, "four_phonon_percent_of_heat_carrying_phonons_scattering": 5, "tunnelling_percent_of_conductivity": 1}, "structure": {"origin_choice": 2, "cell": {"a": 6.777}, "sites": [["Nb", "8a", 0.125, 0.125, 0.125], ["Co", "16d", 0.5, 0.5, 0.5]], "relaxed_in": "r²SCAN", "starting_structure": "a measured one from the Crystallography Open Database"}, "ground_state": {"method": "r²SCAN", "program": "dft", "energy_above_hull_meV_per_atom": 15, "magnetic_order": "ferromagnetic"}, "notes_on_the_results": {"notes": ["The conductivity would be 5% higher without four-phonon scattering, and 1% higher in the relaxation-time approximation.", "Our own correction for the longest sound waves, which phono3py's mesh samples poorly, gives 6% of the conductivity.", "A separate calculation of its harmonic spectrum, by frozen waves, found no imaginary mode at its own wavevectors."]}, "run_times": {"this_property": ["Drawing of randomly displaced supercells: 1 s on 4 vCPUs (Intel Xeon).", "r²SCAN single point, 82 runs (spin-polarised): from 67 s (18 atoms, 75 k-points) to 8.6 min (30 atoms, 98 k-points) on 16 vCPUs, summing to 4.7 h.", "phono3py and FourPhonon, phonon Boltzmann transport with three-phonon scattering and randomly sampled four-phonon processes, after a fit of force constants to given forces (6 atoms, 2,197 three-phonon q-points): 83 s on 16 vCPUs (Intel Xeon).", "Together these used 75 vCPU-hours."]}}